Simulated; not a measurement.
{"formula": "C28H20Cl6FeN4", "space_group": "P-1", "property": "band gap", "method": {"name": "HSE06, without phonons or spin–orbit coupling, but for the values that name the coupling", "program": "dft", "known_error": ""}, "notes": ["If this gap lies between the filled and the empty d levels of Fe, HSE06 may overstate it, since in pyrite it sets such levels over 1 eV farther apart than GW does (Zhang and Jiang, 2021, Front. Chem. 9, 747972).", "HSE06's band edges were sought on its k-mesh, at points where the ground state's bands lie at or near their edges, and where its own levels pointed to a narrower gap. So a place that symmetry doesn't fix is usually taken from those bands, and is only rough.", "Coordinates of k are in the reciprocal axes of the conventional cell."], "structure": {"cell": {"a": 6.2, "b": 8.179, "c": 13.133, "alpha": 83.07, "beta": 85.06, "gamma": 89.95}, "sites": [["N", "2i", 0.0706, 0.6213, 0.8436], ["N", "2i", 0.1464, 0.4919, 0.6997], ["H", "2i", 0.0258, 0.9315, 0.2125], ["H", "2i", 0.1776, 0.7009, 0.4423], ["H", "2i", 0.2052, 0.3738, 0.5718], ["H", "2i", 0.2492, 0.2464, 0.8775], ["H", "2i", 0.3242, 0.7461, 0.719], ["H", "2i", 0.3446, 0.8257, 0.9184], ["H", "2i", 0.3988, 0.3341, 0.0136], ["H", "2i", 0.3951, 0.9761, 0.0881], ["H", "2i", 0.4641, 0.611, 0.3129], ["H", "2i", 0.4535, 0.5273, 0.8489], ["Fe", "1a", 0, 0, 0], ["C", "2i", 0.0055, 0.4616, 0.229], ["C", "2i", 0.0199, 0.7525, 0.9956], ["C", "2i", 0.0596, 0.8826, 0.1401], ["C", "2i", 0.0683, 0.3353, 0.082], ["C", "2i", 0.0799, 0.4094, 0.6279], ["C", "2i", 0.0867, 0.2104, 0.9084], ["C", "2i", 0.1372, 0.6328, 0.3807], ["C", "2i", 0.2294, 0.4986, 0.2309], ["C", "2i", 0.231, 0.8263, 0.9853], ["C", "2i", 0.2557, 0.9054, 0.0743], ["C", "2i", 0.293, 0.3711, 0.0764], ["C", "2i", 0.2931, 0.5852, 0.3098], ["C", "2i", 0.3549, 0.8491, 0.6588], ["C", "2i", 0.3738, 0.4494, 0.1514], ["Cl", "2i", 0.1024, 0.9092, 0.613], ["Cl", "2i", 0.4674, 0.2165, 0.4407], ["Cl", "2i", 0.475, 0.0128, 0.7122]], "relaxed_in": "r²SCAN+rVV10", "starting_structure": "a measured one from the Crystallography Open Database"}, "values": {"band_gap_eV": 3.12, "gap_type": "indirect, but nearly direct", "valence_top_at": "zone-boundary point k = (0, 0, 0.5)", "conduction_bottom_at": "near k = (0.12, 0.15, −0.14)", "least_direct_gap_eV": 3.14, "least_direct_gap_at": "Γ", "band_gap_with_spin_orbit_eV": 3.09}, "ground_state": {"method": "r²SCAN+rVV10", "program": "dft", "energy_above_hull_meV_per_atom": 345, "band_gap_eV": 1.94, "magnetic_order": "none"}, "notes_on_the_results": {"notes": ["At their nearest, the two edges' k-points lie 0.22 Å⁻¹ apart.", "The gap with spin–orbit coupling is HSE06's, less the 0.03 eV that the coupling takes from the gap in r²SCAN on this structure."]}, "run_times": {"this_property": ["HSE06 single point with band energies (59 atoms, 18 k-points, bands at 8 k-points): 47 s on 32 vCPUs (AMD EPYC).", "r²SCAN single point, 2 runs (59 atoms): 7 s (18 k-points) and 44 s (60 k-points) on 16 vCPUs.", "r²SCAN single point with band energies, 2 runs (59 atoms, 18 k-points): 21 s (bands at 81 k-points) and 33 s (bands at 61 k-points) on 16 vCPUs.", "r²SCAN+SOC single point with band energies (59 atoms, 18 k-points, with a search for the band edges over many further k-points): 1.9 min on 16 vCPUs (Intel Xeon).", "Together these used 84 vCPU-minutes.", "Of these, the runs added for a study of the band edges with spin–orbit coupling (methods run: r²SCAN, r²SCAN+SOC) used 59 vCPU-minutes.", "A calculation may also rest on runs that weren't added for it."]}}